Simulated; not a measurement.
{"formula": "Hf6CoGa2", "space_group": "P-62m", "property": "surface energy and work function", "of": {"face": "(1 1 -2 0)", "terminations": ["2 Hf, with CoGa2 at 0.96 Å beneath it as cut", "Hf, with 2 Hf at 0.37 Å beneath it as cut"]}, "method": {"name": "r²SCAN on a slab", "program": "dft", "known_error": "In our r²SCAN tests on four faces of Fe and Ni, work functions were 0.25 to 1.0 eV too low, and Fe's mean surface energy matched measurement; other magnets' are untested."}, "notes": ["The slab was started in the crystal's magnetic order, and no other was tried at the face.", "The surface stress is rough: in our test on one face of a metal, it went from 0.8 to 1.9 N/m with the mesh and the thickness.", "The cut breaks 22.5 Hf–Hf (3.17 to 3.18 Å), 18.0 Hf–Ga (2.88 to 2.96 Å) and 2.2 Hf–Co (3.10 Å) bonds per nm², for the two new faces together.", "The slab's two sides differ, so its energy and stress are their means, and any pair of numbers is in the order of the terminations.", "The slab is bare and stoichiometric. A learned potential (PET-OMat) chose its cut and starting positions, from which r²SCAN relaxed it, with its middle held. A reconstruction may have been missed, and no other thickness was tried.", "The values leave out spin–orbit coupling.", "The remaining notes are on the crystal's structure and ground state.", "r²SCAN puts the magnetic metals Cr, Fe and Co too low in energy beside many of their compounds, so one that has been made can seem unstable, most of all where that element is among its competing phases."], "caution": "The crystal's structure or ground state is in some doubt; see the notes after the results.", "structure": {"cell": {"a": 7.724, "c": 3.323}, "sites": [["Hf", "3f", 0.4011, 0, 0], ["Hf", "3g", 0.7514, 0, 0.5], ["Co", "1a", 0, 0, 0], ["Ga", "2d", "1/3", "2/3", 0.5]], "relaxed_in": "r²SCAN", "starting_structure": "a calculated one from the Materials Project", "slab": {"atoms": 27, "thickness_A": 11.6, "surface_cell": {"a": 3.32, "b": 13.38, "gamma": 90.0}}}, "values": {"mean_surface_energy_J_per_m2": 1.89, "work_function_eV": [3.51, 3.78], "mean_tensile_surface_stress_averaged_over_directions_N_per_m": 1.2, "outer_atoms_move_out_from_slab_middle_A": [{"Hf": -0.14}, {"Hf": -0.04}]}, "ground_state": {"method": "r²SCAN", "program": "dft", "energy_above_hull_meV_per_atom": 11, "magnetic_order": "ferromagnetic", "kind_of_order_is_decided_in_this_method": false}, "notes_on_the_results": {"notes": ["The remaining notes are on the crystal's structure and ground state.", "The magnetic order is undecided, since the lowest states are too close to rank with confidence. DFT often gives a metal weak moments that the real one lacks, so this one's may not be real.", "The moments vanish in a run with spin–orbit coupling, so the magnetic order that is given may exist only without it."]}, "run_times": {"this_property": ["The learned potential PET-OMat, first guess at the structure, which DFT may not use (9 atoms): 8 s on 4 vCPUs (Intel Xeon).", "The learned potential PET-OMat, screening and relaxations of candidate slabs, 3 runs (at most 96 atoms): from 29 s (1 face) to 2.5 min (8 faces) on 16 vCPUs, summing to 3.6 min.", "r²SCAN relaxation in a fixed cell (27 atoms, 33 k-points, spin-polarised, cell with vacuum, 7 steps): 12 s on one H100 GPU.", "r²SCAN relaxation in a fixed cell, 2 runs (spin-polarised, cell with vacuum): 1.8 min (18 atoms, 55 k-points, 5 steps) and 2.3 min (36 atoms, 25 k-points, 6 steps) on 16 vCPUs (AMD EPYC).", "r²SCAN single point (27 atoms, 85 k-points, spin-polarised, cell with vacuum): 14 min on 4 vCPUs (AMD EPYC 9R45).", "r²SCAN single point, 7 runs (spin-polarised): from 55 s (9 atoms, 980 k-points) to 3.8 min (9 atoms, 1,445 k-points) on 16 vCPUs (AMD EPYC), summing to 15 min.", "r²SCAN single point (9 atoms, 1,445 k-points, spin-polarised): 12 s on one H100 GPU.", "Together these used 6.9 vCPU-hours and 24 s of an H100.", "These runs were for 3 cuts of its faces together."]}}